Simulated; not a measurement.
{"formula": "BiNiO3", "space_group": "P-1", "property": "Bader charges", "method": {"name": "r²SCAN+U (U = 2.4 eV on Ni), with Bader's analysis of the density", "program": "our DFT code", "known_error": "In our tests on over 100 crystals, our DFT code's and VASP's mean charges of an element differed by 0.01 e in the median, and by about 0.3 e at most, in perchlorates, where our DFT code's match a calculation with all the electrons."}, "notes": ["Sites are numbered by element in the order of the structure's list, and are given only where an element's atoms differ by 0.05 e or more.", "A Bader charge is not an oxidation state: in a salt it's usually smaller, and in an alloy it also counts how the atoms share the space.", "Our own script averages the atoms' charges, and gives any maximum of the density on a bond between two like atoms of a non-metal or metalloid to those atoms.", "The values leave out spin–orbit coupling.", "The remaining notes are on the crystal's structure and ground state.", "The measured crystal that matches it was made under high pressure, and may be only metastable at normal pressure.", "In our tests on oxides of divalent Mn or Ni, the gap in r²SCAN with a U was mostly too narrow, by up to 1.8 eV.", "r²SCAN+U can choose the wrong magnetic order, or give one to a crystal that really has none."], "structure": {"cell": {"a": 5.403, "b": 5.666, "c": 7.734, "alpha": 92.12, "beta": 90.05, "gamma": 91.71}, "sites": [["Bi", "2i", 0.0087, 0.5548, 0.2311], ["Bi", "2i", 0.4891, 0.0594, 0.2773], ["Ni", "1a", 0, 0, 0], ["Ni", "1b", 0, 0, 0.5], ["Ni", "1e", 0.5, 0.5, 0], ["Ni", "1h", 0.5, 0.5, 0.5], ["O", "2i", 0.1434, 0.0349, 0.7494], ["O", "2i", 0.1659, 0.328, 0.0306], ["O", "2i", 0.2151, 0.2699, 0.4128], ["O", "2i", 0.317, 0.8342, 0.0859], ["O", "2i", 0.3281, 0.8126, 0.4565], ["O", "2i", 0.3933, 0.5781, 0.7589]], "relaxed_in": "r²SCAN+U (U = 2.4 eV on Ni)", "starting_structure": "a calculated one from the Open Quantum Materials Database"}, "values": {"mean_charges_e": {"Bi": 2.22, "Ni": 1.32, "O": -1.18}, "charges_of_unlike_sites_e": {"Bi1": 1.98, "Bi2": 2.45, "O1": -1.16, "O2": -1.24, "O3": -1.17, "O4": -1.14, "O5": -1.19, "O6": -1.18}, "mean_basin_volumes_Å3": {"Bi": 15.1, "Ni": 8.8, "O": 11.7}}, "ground_state": {"method": "r²SCAN+U", "program": "our DFT code", "energy_above_hull_meV_per_atom": 26, "magnetic_order": "ferrimagnetic"}, "notes_on_the_results": {"notes": ["The remaining notes are on the crystal's structure and ground state.", "The crystal's relaxation began in space group Pnma with 20 atoms in the primitive cell, and didn't keep that symmetry.", "Its opposed Ni moments are equal, as in an antiferromagnet, and it counts as ferrimagnetic only because no symmetry relates their sites."]}, "run_times": {"this_property": ["Our DFT code, r²SCAN+U single point with Bader charges (20 atoms, 168 k-points, spin-polarised): 79 s on 16 vCPUs (AMD EPYC)."]}}